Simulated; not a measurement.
{"material": "amorphous Al₀.₈Ti₀.₂O₁.₆ on Si₃Ge", "family": "amorphous insulators on silicon, germanium and other cubic channels", "design": {"channel": "Si3Ge", "host": "Al", "guest": "Ti", "share": 0.2, "nitrogen": 0}, "what": "band alignment of amorphous Al₀.₈Ti₀.₂O₁.₆ and Si₃Ge(001), as the mean of 10 stacks", "method": "A stack is periodic, with two abrupt interfaces on Si₃Ge(001), and has no native oxide, interlayer or hydrogen. No fixed charge is added. The insulator has just enough extra anions to take the electrons of the faces' cut bonds. The channel is an unstrained, ordered cell of eight atoms, and not a random alloy. The insulator was melted and quenched between the faces by the learned potential PET-MAD, with every mass set to 25 u, under restraints that keep the channel whole, its back bonds free of anions, the anions apart and the film unpolarised. Then r²SCAN relaxed it for up to about eight steps at one k-point, with the channel's inner planes held, and lined up the two sides by the potentials at their atoms. The insulator's edges are medians over 6 cells of the glass alone, which PET-MAD quenched and r²SCAN relaxed. They are from PBE0 with 1/ε∞ of exact exchange, in one snapshot of PET-MAD's zero-point and 300 K vibrations. The channel's edges are HSE06's at r²SCAN's lattice, with the valence edge raised as spin–orbit coupling raises r²SCAN's. The code is our DFT code, but for the channel's lattice and spin–orbit shift and the glass's ε∞, which are VASP's. VASP is version 6.6.1, in our patched build r9 for the channel, and our patched build r10 for the permittivity. Stacks and cells of the glass are tested by their structures, with limits of our own, and those that fail are left out of the means. A stack fails if no chain of bonds leads through its insulator, if it holds a molecule of N₂, or if it partly crystallised. A cell of the glass fails for either of the last two reasons, and also counts as partly crystallised if neighbouring cations' bond-order vectors q₆ overlap by over 0.5 on average. One with a bond between two anions is also run in r²SCAN on 2×2×2 k-points, and fails unless it has a gap of at least 0.5 eV there. Any that fail several tests are counted under only one. The method's own check against measurements was made without these tests. PET-MAD gives forces in two ways, as the gradient of its energy and by a quicker direct prediction, which needn't agree with it. The glass alone was quenched with the gradient. The stacks, and the glasses in the method's own check against measurements, were quenched with the direct forces. On average, the middles of the stacks' films are 94% as dense as the glass. The optical permittivity is from r²SCAN in VASP.", "check_against_measurements": {"summary": "This method failed its check, against internal photoemission from one group on 12 channels and photoemission from seven groups on silicon. Between channels, a change in the insulator's conduction edge over the channel's valence edge was 0.68 eV off (root mean square), where 0.5 was allowed and predicting no change gives 0.70. A change of insulator was 0.69 eV off for electrons, against 0.64, and 0.87 for holes, against 0.92. Without silica, both were about twice as far off as predicting no change. Against internal photoemission, the conduction edges of insulators other than silica lay 0.5 eV too low on silicon, on average, and 0.5 eV too high on germanium. Barriers for holes were 0.7 eV too high on average, and Al₂O₃'s and HfO₂'s on silicon 0.9 to 2.3 eV too high. Nine of the alloy channels weren't compared, SiGe among them. The channel's gap, which the barrier for electrons subtracts, is unchecked, as are the density, the permittivity and the bonds.", "properties": {}}, "caveats": ["The potential feels no long-range field, and it sets where the ions near the interface end up, and so the interface's dipole. Melting eight pairs again in r²SCAN moved their mean barriers by up to 0.7 eV, and the standard errors leave that out.", "A stack has a gap if r²SCAN gives it over 0.3 eV at its one k-point. The others are averaged in, and the mean is unsound if they are the majority.", "By our own rule, a cell is partly crystallised if its cations' strongest Bragg peak is over half a perfect crystal's. Glassy ones have 0.15 to 0.4 of it, and some lie between.", "The hybrid's gaps of these glasses can miss those of real films by about 2 eV either way. Silica's is 9.9 eV against a measured 8.9 (Afanas'ev and Stesmans, 2000)."], "against_photoemission": "This very pair wasn't compared. In the check's Al₂O₃ on Si, the insulator's conduction edge over the channel's valence edge is 1.37 eV below the median of 4 series of measurements (whose values span 0.6 eV), and the barrier for holes is 1.87 eV above the median of 6 series of measurements (whose values span 1.0 eV). This design may miss by another amount.", "percent_of_stacks_with_a_gap": 20.0, "channel_gap_ev": 0.915, "values": {"electron_barrier_ev": null, "hole_barrier_ev": null, "insulator_gap_ev": 6.563, "density_g_cm3": 3.134, "optical_permittivity": 3.111}, "standard_errors_of_sampling": {"electron_barrier_ev": 0.168, "hole_barrier_ev": 0.147, "insulator_gap_ev": 0.189, "density_g_cm3": 0.041, "optical_permittivity": 0.051}, "standard_deviation_between_stacks_ev": 0.386, "with_the_glass_edges_from": {"r2scan": {"electron_barrier_ev": null, "hole_barrier_ev": null}, "hse06": {"electron_barrier_ev": null, "hole_barrier_ev": null}, "dielectric_dependent_pbe0_at_rest": {"electron_barrier_ev": null, "hole_barrier_ev": null}}, "tests_of_the_structures": {"stacks": {"calculated": 10, "passed": 10}, "cells_of_the_glass": {"calculated": 6, "passed": 6}}, "definitions": "The barrier for holes is the channel's valence edge less the insulator's, and that for electrons is the insulator's conduction edge less the channel's. By our own rule, the glass's valence edge passes over one filled level for every 20 anions, which in oxides usually puts it 0.2 to 0.7 eV under the highest, and with nitrogen can put it further. Its conduction edge passes over up to as many empty levels that are spread over fewer than ten atoms.", "notes_on_the_results": {"why_null": "Most of this design's stacks have no gap, so charge can cross their interfaces and pin the line-up. The mean barriers are left null, as are those of each stack with no gap."}, "run_times": ["r²SCAN and HSE06 on the channel's crystal in our DFT code (8 atoms): 120 s on 16 vCPUs (Intel Xeon).", "melt and quench of the insulator on the channel with PET-MAD, 10 runs (234 atoms): 665 to 1,582 s each on 16 vCPUs (AMD EPYC, Intel Xeon).", "r²SCAN relaxation of the stack in our DFT code, 10 runs (234 atoms): 103 to 419 s each on 16 vCPUs (AMD EPYC, Intel Xeon).", "melt, quench and vibrations of the glass with PET-MAD, on its energy's gradient, 6 runs (117 atoms): 2,584 to 2,956 s each on 4 vCPUs (Intel Xeon).", "r²SCAN relaxation of the glass in our DFT code, 6 runs (117 atoms): 108 to 408 s each on 16 vCPUs (AMD EPYC, Intel Xeon).", "levels of the glass in our DFT code, once with HSE06 and twice with dielectric-dependent PBE0, 6 runs (117 atoms): 160 to 321 s each on 16 vCPUs (AMD EPYC, Intel Xeon)."]}